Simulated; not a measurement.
{"title": "A matched pair for the selective deposition of HfO₂: Hf(NMe₂)₄, with SiMe₂(nBu)(NMe₂) as the inhibitor, on Cu(111) and on SiO₂", "precursor": "Hf(NMe₂)₄ [tetrakis(dimethylamido)hafnium]", "inhibitor": "SiMe₂(nBu)(NMe₂) [butyl(dimethylamino)dimethylsilane]", "co-reactant": "H₂O [water]", "series": ["Selective deposition: Hf(NMe₂)₄ [tetrakis(dimethylamido)hafnium], after each inhibitor, on two surfaces. The first is bare Cu(111), and the second is amorphous SiO₂ with 4.1 OH per nm²"], "method": "Plane-wave PAW DFT, on periodic slabs. Learned potentials quenched any glass and proposed the poses and paths, and r²SCAN+rVV10 refined the lowest, so it gives the structures, bond lengths and charges. The other functionals' energies are single points on those structures, with hybrids only where the slab has a gap. A lower pose or path may exist, and only a few sorts of first reaction were searched. On a layer those were up to three sorts at what is left of the surface, and one attack on the inhibitor.", "known_errors": "Such calculations failed our test of whether they predict a measured selectivity. A kinetic rule, which we fixed beforehand, turned their energies into a call of growth on one surface, on the other, or with no selectivity. It was right for 22 of 50 published cases (44%), where always saying “no selectivity” is right for 25. Of the 25 selective cases it got 6 and had 3 backwards, and it called 9 of the other 25 selective. Where all the functionals agreed it was right for 19 of 38. On 24 further cases it got 11, as does that same guess. This tests the slabs, the energies and that rule together, and says nothing of any one energy's accuracy. The simpler comparisons of rates that are given here weren't tested themselves, and neither they nor the methods' agreement should be read as a forecast of whether or where a film grows. Each surface is one small, ideal patch, which is taken to stay as it is. A rate is that of the most reactive site that was found, however scarce, so a face with few such sites can seem as reactive as one with many. Steps, grain boundaries, dirt, later reactions, the precursor's decomposition in the gas and the growth of nuclei are left out, so a ratio of first steps' rates isn't a film's selectivity. This method's transition states missed our check against measurements: r²SCAN+rVV10 put 18 of 19, mostly of small molecules on silicon and metals, lower against the gas than experiments do, and was off by 0.38 eV on average (76% of their mean size, or 3.7 decades in a rate at 250 °C), and rev-vdW-DF2 by 0.30 eV (59%). A second check judged r²SCAN+rVV10's mean errors by pass marks that we fixed beforehand. Its measurements are mostly of small molecules, and its desorptions mostly of weakly bound ones, near 200 K. The 55 free-energy barriers to desorption from metals were 22% off, mostly too high, which passes, but is no better than guessing one value for all (rev-vdW-DF2 was 30% off, mostly too low, and misses). Without Au and Ag r²SCAN+rVV10's error is 32%, which would miss. The 31 on bare oxides and graphite were 18% off, which passes (rev-vdW-DF2 was 29% off, and misses). The 20 prefactors of desorption were 1.5 decades off, mostly too high, which only just passes, but is no better than guessing one value for all. The 16 free-energy barriers to a first reaction on metals were 26% off, mostly too low, which misses (rev-vdW-DF2 was 26% off, mostly too low, and misses). The 14 free-energy barriers to a layer's decomposition on metals were 51% off, mostly too high, which misses, and is no better than guessing one value for all (rev-vdW-DF2 was 50% off, and misses). The worst was four times too high, in a perfect layer that left its fragments no free site, and 3 more layers gave no value. The 10 chances that a precursor reacts at a collision were 4.2 decades off, too high in 8, which misses, and is no better than guessing one value for all (rev-vdW-DF2 was 4.0 decades off, too high in 8, and misses). About half of those references are our estimates from the dose that saturates a face, whereas the calculation is for its best site. The 12 chances that H₂ or CH₄ reacts at a collision with a metal were 1.6 decades off, too high in 12, which passes (rev-vdW-DF2 was 1.0 decades off, too high in 10, and passes). The 43 full layers' densities were 27% off, which misses. On metals the outcome was right for 42 of 43 molecules that react on heating, and 18 of 27 that leave whole, which misses. Another 5 of its slowest cases hadn't ended. No rate was checked for a precursor of Mo, Ru or Hf, on a native oxide, or for any precursor on a layer. The SiO₂ slab isn't in its lowest form. The values here count from the slab as it was prepared, unless they say otherwise.", "definitions": "Energies are electronic ones, in eV, with no zero-point term. A binding energy, a top and a reaction energy count from the surface and the molecule apart, and are negative where they lie lower. A reaction's top is its highest saddle, or what stands in for one, and its products may lie higher still. Its barrier is that top above the whole molecule's bound state, as it's given. No barrier was searched between that state and the gas or a path's start, so the desorption barrier is taken as the binding's size. A reaction's values are those of the site where its path was followed, and its product may lie lower at another. A table of the fastest reaction's rates takes each method's own fastest at each temperature. But on a layer each reaction's way in from the gas was followed too, and gives the top where it's the harder step. A layer's loss counts from the intact layer, with any co-reactant apart. It's that of one of the better-held molecules, so a weaker one may go sooner, and the last ones later. A method that has no value for it is given r²SCAN+rVV10's in the fates. Those and the uptakes are a freshly dosed layer's, before any co-reactant. A star marks what is bound to the surface, and ·H a molecule or ligand that has taken up a hydrogen.", "rates": {"about": "Rates are by transition-state theory, from each named method's energies on r²SCAN+rVV10's structures, with a value for each temperature. The spread is the range of the methods' logarithms. rev-vdW-DF2 and optB88-vdW are close kin, so their agreement shows little. Gases are ideal, with their translation, rigid rotation, symmetry number and spin. Calculated vibrations are r²SCAN+rVV10's harmonic ones, of the whole molecule and of the surface's light atoms that it engages. A small imaginary one counts as real, and any under 50 cm⁻¹ is raised to that. Estimated vibrations come from a rule of ours, which turns a gas's rigid motions into soft vibrations and is fitted to calculated ones, so their prefactors are only typical ones. On 919 calculated states, most of them outside that fit, it misses the free energy's thermal part by 12% on average (about 13-fold in a rate at 280 °C), and by far more with bulky ligands, so it's shifted to match a like calculated state where there is one. For a bulky precursor that is bonded or reacting on an insulator's layer, that shift instead comes from fits of ours to how tightly its structure is held, made on about 4,000 calculated states. With each face left out in turn, they miss those states' thermal part by 5% on average (about threefold in a rate at 250 °C). They're less sure in the most crowded states, and at a top that is no saddle. On a conductor's layer the same fits are used, and are less sure, since they were made on insulators. They're corrected there by half of their mean miss on the clean face, for that precursor or else for others. Every site is taken to cover 0.2 nm², to match the calculated one, to ignore its neighbours and to trap each molecule that strikes it while it's empty. Desorption follows from that by detailed balance. “At once” marks a constant over kT/h, about 10¹³ s⁻¹, where this theory fails and no spread is given. A reaction's rate is how fast an unreacted site is converted for good, if that were its only reaction. A product can fall back until its by-product leaves, or until a further step uses it up, which is assumed to take a second. Only the time that a site spends unreacted is counted, so a rate can exceed that step's. A layer's group that leaves as a molecule counts as lost only once it's in the gas. An H atom that splits off an arriving molecule on a metal is assumed not to return. The rate includes the wait for a molecule, so it can't exceed the collisions, and methods that all reach that limit may still differ on the barrier. Tunnelling, other conformers and a weakly bound molecule's free gliding are left out, so the spread isn't the whole error. These are single steps on an ideal face, and not rates of growth.", "celsius": [150, 250, 350], "pressures_Pa": {"precursor": 10, "inhibitor": 100, "co-reactant": 100}}, "surfaces": {"Cu(111)": {"is": "bare Cu(111)", "work_function_eV": {"r²SCAN+rVV10": 4.94}}, "SiO₂": {"is": "amorphous SiO₂ with 4.1 OH per nm²", "note": "This is one patch of 1.5 nm² of one glass, whose sites differ from each other and from other patches'. It has strained small rings, and hollows about 5 Å deep.", "slab's_band_edges_from_the_vacuum_eV": {"r²SCAN+rVV10": {"highest_filled": -8.15, "lowest_empty": -1.93}, "HSE06-D3(BJ)": {"highest_filled": -9.09, "lowest_empty": -1.75}}}}, "precursor_on_the_clean_surfaces": {"Cu(111)": "It isn't given here.", "SiO₂": "It isn't given here."}, "inhibitor_on_the_clean_surfaces": {"Cu(111)": {"whole_molecule": {"held_by": "1 bond between its N and the face's Cu", "shortest_distances_Å": {"its N to the face's Cu": 2.3}, "its_most_stretched_bond": "Si–N, by 4%", "bader_charge_of_the_bound_molecule_e": -0.01, "binding_energy_eV": {"r²SCAN+rVV10": -1.31, "rev-vdW-DF2": -0.95, "optB88-vdW": -1.15, "spread": "0.36 eV (27%)"}, "vibrations": "calculated", "desorption": {"log10_prefactor_per_second_at_250_C": 19.3, "log10_rate_constant_per_second": {"r²SCAN+rVV10": [4.3, 7.2, 9.1], "rev-vdW-DF2": [8.6, 10.7, 12.0], "optB88-vdW": [6.2, 8.8, 10.4], "spread": [4.3, 3.5, 2.9]}}}, "fastest_reaction_by_r²SCAN+rVV10_at_250_C": {"equation": "SiMe₂(nBu)(NMe₂) → C₈H₂₀NSi* + H*, by C–H scission", "doubts": ["Some of these results are doubtful; see the notes after them."], "sort": "scission of one of its C–H bonds", "lengths_at_its_top_Å": {"C–H, parting": 1.68}, "bader_charge_of_the_gas's_atoms_at_its_end_e": -0.66, "reaction_energy_eV": {"r²SCAN+rVV10": -1.04, "rev-vdW-DF2": -0.41, "optB88-vdW": -0.48, "spread": "0.63 eV (61%)"}, "vibrations": "calculated", "log10_prefactor_per_second_at_250_C": 12.0, "notes_on_the_results": {"doubts": ["By r²SCAN+rVV10 at 250 °C its H could return within a second, so its rate holds only if that H is carried off.", "Another proposed path, which might be lower, came to nothing in DFT.", "Its reaction energy is that of a lower form of the product, to which no way was calculated."]}}, "other_reactions": [{"equation": "SiMe₂(nBu)(NMe₂) → SiMe₂(nBu)* + NMe₂*", "r²SCAN+rVV10": {"reaction_energy_eV": -0.8}}]}, "SiO₂": {"cell": "1.45 nm², 101 atoms before the gas, 1×1 k-points and 540 eV", "whole_molecule": {"held_by": "1 hydrogen bond between its N and the face's H", "shortest_distances_Å": {"its N to the face's H": 1.46}, "its_most_stretched_bond": "Si–N, by 4%", "bader_charge_of_the_bound_molecule_e": 0.16, "binding_energy_eV": {"r²SCAN+rVV10": -1.21, "rev-vdW-DF2": -1.17, "optB88-vdW": -1.47, "HSE06-D3(BJ)": -1.28, "ωB97M-V": -1.17, "spread": "0.30 eV (25%)"}, "vibrations": "calculated", "desorption": {"log10_prefactor_per_second_at_250_C": 19.7, "log10_rate_constant_per_second": {"r²SCAN+rVV10": [6.0, 8.6, 10.4], "rev-vdW-DF2": [6.5, 9.0, 10.7], "optB88-vdW": [2.8, 6.1, 8.2], "HSE06-D3(BJ)": [5.1, 7.9, 9.8], "ωB97M-V": [6.4, 9.0, 10.7], "spread": [3.7, 2.9, 2.5]}}}, "fastest_reaction_by_r²SCAN+rVV10_at_250_C": {"equation": "O–H* + SiMe₂(nBu)(NMe₂) → O–SiMe₂(nBu)* + HNMe₂", "sort": "exchange of its NMe₂ with the face's O–H", "lengths_at_its_top_Å": {"O–H, parting": 1.63, "H–N, forming": 1.02, "Si–O, forming": 1.86}, "reaction_energy_with_the_by_product_in_the_gas_eV": {"r²SCAN+rVV10": -1.2, "rev-vdW-DF2": -1.11, "optB88-vdW": -1.33, "HSE06-D3(BJ)": -1.29, "ωB97M-V": -1.23, "spread": "0.22 eV (18%)"}, "desorption_barrier_of_the_by_product_eV": {"r²SCAN+rVV10": 0.33, "rev-vdW-DF2": 0.29, "optB88-vdW": 0.4, "HSE06-D3(BJ)": 0.33, "ωB97M-V": 0.34, "spread": "0.11 eV (33%)"}, "vibrations": "calculated", "log10_prefactor_per_second_at_250_C": 11.9}, "other_reactions": [{"equation": "SiMe₂(nBu)(NMe₂) → SiC₈H₂₁N(H)*, with what it took from the face in brackets", "doubts": ["Some of these results are doubtful; see the notes after them."], "r²SCAN+rVV10": {"reaction_energy_eV": -1.52}, "notes_on_the_results": {"doubts": ["At 250 °C its product mostly falls back.", "Its saddle is very loose, or another motion's."]}}]}}, "inhibitor_layers": {"Cu(111)": {"form": "a layer of SiC₈H₂₀N from SiMe₂(nBu)(NMe₂), held by C–Cu and N–Cu bonds (SiMe₂(nBu)(NMe₂) → SiC₈H₂₀N* + ½ H₂)", "molecules_in_the_cell": 2, "molecules_per_nm2": 1.3, "height_Å": 5.4, "bonds_to_the_face": {"C–Cu": {"for_each_molecule": 3.0, "mean_Å": 2.25}, "N–Cu": {"for_each_molecule": 1.0, "mean_Å": 2.27}}, "share_of_the_face_hidden_from_above": 0.78, "widest_opening_from_above_Å": 4.0, "widest_opening_with_one_missing_Å": 6.5, "energy_of_adding_the_first_eV": {"r²SCAN+rVV10": -0.7, "rev-vdW-DF2": -0.22, "optB88-vdW": -0.32, "spread": "0.48 eV (69%)"}, "loss_by_heat": {"equation": "C₈H₂₀NSi* → CH₂* + C₇H₁₈NSi*", "doubts": ["Its top is the highest structure on the lowest way through all that DFT's search calculated, and may be no true saddle.", "Only the scission of one of each molecule's Si–C bonds was searched. Its other bonds may part far sooner.", "Some of these results are doubtful; see the notes after them."], "reaction_energy_eV": {"r²SCAN+rVV10": 0.9, "rev-vdW-DF2": 0.94, "optB88-vdW": 1.03, "spread": "0.13 eV (14%)"}, "vibrations": "estimated", "log10_rate_of_crossing_its_top_per_molecule_per_second": {"r²SCAN+rVV10": [-4.0, -0.7, 1.6], "rev-vdW-DF2": [-3.4, -0.2, 2.0], "optB88-vdW": [-3.8, -0.5, 1.8], "spread": [0.6, 0.5, 0.4]}, "notes_on_the_results": {"doubts": ["An approximate top stands in for its transition state, so its rate is rough. By r²SCAN+rVV10 at 250 °C its product mostly falls back, so its rate of crossing is an upper limit on its decomposing by this path.", "Its top has no imaginary vibration among the atoms that were moved, so it's very flat, or needs more of the face to move.", "In C₈H₂₀NSi* → CH₂* + C₇H₁₈NSi* nothing was followed to the gas. Its products were reached by no joined path, and may still lie far above their lowest places. So the molecule may decompose nearly as fast as it crosses that top."]}}, "loss_by_H₂O": {"equation": "C₈H₂₀NSi* + H₂O → SiMe₂(nBu)(NMe₂) + OH*", "reaction_energy_with_the_by_product_in_the_gas_eV": {"r²SCAN+rVV10": 0.53, "rev-vdW-DF2": 0.38, "optB88-vdW": 0.55, "spread": "0.17 eV (32%)"}, "vibrations": "calculated", "log10_rate_per_molecule_per_second": {"r²SCAN+rVV10": [-6.2, -4.6, -3.5], "rev-vdW-DF2": [-7.3, -5.5, -4.3], "optB88-vdW": [-6.8, -5.1, -3.9], "spread": [1.1, 0.9, 0.8]}}}, "SiO₂": {"form": "a layer of SiC₆H₁₅ from SiMe₂(nBu)(NMe₂), held by Si–O bonds, in place of some of the face's H (SiMe₂(nBu)(NMe₂) + H* → SiC₆H₁₅* + C₂H₇N)", "molecules_in_the_cell": 3, "molecules_per_nm2": 2.1, "height_Å": 4.3, "bonds_to_the_face": {"Si–O": {"for_each_molecule": 1.0, "mean_Å": 1.68}}, "share_of_the_face_hidden_from_above": 0.86, "widest_opening_from_above_Å": 1.8, "widest_opening_with_one_missing_Å": 5.6, "face's_protons_left_in_the_cell": {"O–H": 3}, "energy_of_adding_the_first_eV": {"r²SCAN+rVV10": -1.31, "rev-vdW-DF2": -1.19, "optB88-vdW": -1.46, "HSE06-D3(BJ)": -1.39, "ωB97M-V": -1.35, "spread": "0.27 eV (21%)"}, "loss_by_heat": {"equation": "C₆H₁₅OSi* + H* → C₆H₁₆OSi", "doubts": ["Some of these results are doubtful; see the notes after them."], "reaction_energy_with_the_by_product_in_the_gas_eV": {"r²SCAN+rVV10": 2.97, "rev-vdW-DF2": 2.71, "optB88-vdW": 3.21, "HSE06-D3(BJ)": 3.0, "ωB97M-V": 3.1, "spread": "0.50 eV (17%)"}, "vibrations": "calculated and estimated", "log10_rate_per_molecule_per_second": {"r²SCAN+rVV10": [-14.3, -7.8, -3.7], "rev-vdW-DF2": [-11.2, -5.3, -1.9], "optB88-vdW": [-17.1, -10.1, -5.3], "HSE06-D3(BJ)": [-14.7, -8.1, -3.7], "ωB97M-V": [-15.8, -9.0, -4.5], "spread": [5.9, 4.8, 3.4]}, "notes_on_the_results": {"doubts": ["A stretch of its way has no located saddle, and a higher one may lie there.", "Its top has no imaginary vibration among the atoms that were moved, so it's very flat, or needs more of the face to move.", "One of its bonds parts where no saddle was located, so its saddle is that of another stage."]}}, "loss_by_H₂O": {"equation": "C₆H₁₅Si* + H₂O → C₆H₁₆OSi + H*", "doubts": ["Some of these results are doubtful; see the notes after them."], "reaction_energy_with_the_by_product_in_the_gas_eV": {"r²SCAN+rVV10": 0.84, "rev-vdW-DF2": 0.82, "optB88-vdW": 1.13, "HSE06-D3(BJ)": 0.98, "ωB97M-V": 0.97, "spread": "0.31 eV (37%)"}, "vibrations": "calculated", "log10_rate_per_molecule_per_second": {"r²SCAN+rVV10": [-10.7, -8.4, -6.9], "rev-vdW-DF2": [-10.5, -8.3, -6.7], "optB88-vdW": [-10.1, -8.0, -6.5], "HSE06-D3(BJ)": [-12.3, -9.7, -8.0], "ωB97M-V": [-11.2, -8.9, -7.3], "spread": [2.2, 1.7, 1.5]}, "notes_on_the_results": {"doubts": ["A stretch of its way has no located saddle, and a higher one may lie there."]}}}}, "precursor_on_a_full_layer": {"Cu(111)": {"note": "These take the layer as given, though r²SCAN+rVV10 doesn't show it to stay at 350 °C.", "whole_molecule": {"held_by": "no bond or hydrogen bond, going by distances", "shortest_distances_Å": {"its H to an inhibitor's H": 2.15}, "height_of_its_Hf_above_the_undisturbed_layer's_highest_heavy_atom_Å": 1.7, "bader_charge_of_the_bound_molecule_e": -0.01, "binding_energy_eV": {"r²SCAN+rVV10": -0.89, "rev-vdW-DF2": -0.74, "optB88-vdW": -1.09, "spread": "0.35 eV (39%)"}, "vibrations": "estimated", "desorption": {"log10_prefactor_per_second_at_250_C": 19.1, "log10_rate_constant_per_second": {"r²SCAN+rVV10": [9.9, 11.7, 12.8], "rev-vdW-DF2": [11.6, 13.0, "at once"], "optB88-vdW": [7.4, 9.6, 11.1], "spread": [4.2, 3.4, null]}}}, "fastest_reaction_by_r²SCAN+rVV10_at_250_C": {"equation": "Hf(NMe₂)₄ → C₈H₂₃HfN₄* + H*, by C–H scission", "doubts": ["Some of these results are doubtful; see the notes after them."], "sort": "scission of one of its C–H bonds", "lengths_at_its_top_Å": {"C–H, parting": 2.04}, "reaction_energy_eV": {"r²SCAN+rVV10": -0.01, "rev-vdW-DF2": 0.33, "optB88-vdW": 0.03, "spread": "0.34 eV"}, "vibrations": "estimated", "log10_prefactor_per_second_at_250_C": 11.7, "notes_on_the_results": {"doubts": ["By r²SCAN+rVV10 at 250 °C its H could return within a second, so its rate holds only if that H is carried off."]}}, "other_reactions": [{"equation": "Hf(NMe₂)₄ → Hf(NMe₂)₃* + NMe₂*", "doubts": ["Some of these results are doubtful; see the notes after them."], "r²SCAN+rVV10": {"reaction_energy_eV": 0.22}, "notes_on_the_results": {"doubts": ["At 250 °C its product mostly falls back.", "Its saddle wasn't followed down to the reactants and the products.", "The search moved inhibitors by up to 4.1 Å across the face, and the energies include that. No barrier to those moves was calculated, so the layer may block more than this shows."]}}]}, "SiO₂": {"cell": "1.45 nm², with 164 atoms in the slab and its layer, 1×1 k-points and a cutoff of 540 eV", "whole_molecule": {"held_by": "no bond or hydrogen bond, going by distances", "shortest_distances_Å": {"its H to the face's O": 2.32}, "height_of_its_Hf_above_the_undisturbed_layer's_highest_heavy_atom_Å": 0.4, "bader_charge_of_the_bound_molecule_e": 0.02, "binding_energy_eV": {"r²SCAN+rVV10": -0.83, "rev-vdW-DF2": -0.79, "optB88-vdW": -1.17, "HSE06-D3(BJ)": -0.91, "ωB97M-V": -0.92, "spread": "0.38 eV (46%)"}, "vibrations": "estimated", "desorption": {"log10_prefactor_per_second_at_250_C": 19.1, "log10_rate_constant_per_second": {"r²SCAN+rVV10": [10.5, 12.2, "at once"], "rev-vdW-DF2": [11.0, 12.5, "at once"], "optB88-vdW": [6.5, 8.9, 10.5], "HSE06-D3(BJ)": [9.6, 11.4, 12.6], "ωB97M-V": [9.5, 11.3, 12.6], "spread": [4.5, 3.6, null]}}}}}, "precursor_on_a_layer_with_one_molecule_missing": {"Cu(111)": {"note": "These take the layer as given, though r²SCAN+rVV10 doesn't show it to stay at 350 °C.", "not_searched": ["No further reaction was searched, since in the learned potential the precursor reacts freely with the face itself."], "whole_molecule": {"held_by": "bonding of its N to the face's Cu and bonding of its Hf to the face's Cu", "shortest_distances_Å": {"its Hf to the face's Cu": 3.19, "its N to the face's Cu": 2.09}, "height_of_its_Hf_above_the_undisturbed_layer's_highest_heavy_atom_Å": -1.5, "bader_charge_of_the_bound_molecule_e": 0.03, "binding_energy_eV": {"r²SCAN+rVV10": -1.49, "rev-vdW-DF2": -1.07, "optB88-vdW": -1.39, "spread": "0.42 eV (28%)"}, "vibrations": "estimated", "desorption": {"log10_prefactor_per_second_at_250_C": 21.6, "log10_rate_constant_per_second": {"r²SCAN+rVV10": [4.7, 8.0, 10.1], "rev-vdW-DF2": [9.7, 12.0, "at once"], "optB88-vdW": [5.9, 8.9, 10.9], "spread": [5.0, 4.0, null]}}}, "fastest_reaction_by_r²SCAN+rVV10_at_250_C": {"equation": "Hf(NMe₂)₄ → C₈H₂₃HfN₄* + H*, by C–H scission", "doubts": ["Its product was made from a whole precursor that had reached the metal, by moving one H atom, and no path to that form was searched.", "Some of these results are doubtful; see the notes after them."], "sort": "scission of one of its C–H bonds", "lengths_at_its_top_Å": {"C–H, parting": 1.88}, "reaction_energy_eV": {"r²SCAN+rVV10": -1.17, "rev-vdW-DF2": -0.56, "optB88-vdW": -0.77, "spread": "0.61 eV (52%)"}, "vibrations": "estimated", "log10_prefactor_per_second_at_250_C": 15.1, "notes_on_the_results": {"doubts": ["By r²SCAN+rVV10 at 250 °C its H could return within a second, so its rate holds only if that H is carried off."]}}}, "SiO₂": {"cell": "1.45 nm², with 143 atoms in the slab and its layer, 1×1 k-points and a cutoff of 540 eV", "whole_molecule": {"held_by": "hydrogen bonding of its N to the face's H", "shortest_distances_Å": {"its N to the face's H": 1.68}, "height_of_its_Hf_above_the_undisturbed_layer's_highest_heavy_atom_Å": -1.2, "bader_charge_of_the_bound_molecule_e": 0.1, "binding_energy_eV": {"r²SCAN+rVV10": -1.12, "rev-vdW-DF2": -1.02, "optB88-vdW": -1.44, "HSE06-D3(BJ)": -1.2, "ωB97M-V": -1.15, "spread": "0.42 eV (37%)"}, "vibrations": "estimated", "desorption": {"log10_prefactor_per_second_at_250_C": 19.1, "log10_rate_constant_per_second": {"r²SCAN+rVV10": [7.1, 9.4, 10.9], "rev-vdW-DF2": [8.3, 10.4, 11.7], "optB88-vdW": [3.2, 6.3, 8.3], "HSE06-D3(BJ)": [6.1, 8.6, 10.3], "ωB97M-V": [6.7, 9.1, 10.7], "spread": [5.1, 4.1, 3.4]}}}, "other_reactions": [{"equation": "O–[C₆H₁₅Si]* + Hf(NMe₂)₄ → O–Hf(NMe₂)₃* + [C₆H₁₅Si]NMe₂, where the inhibitor's group is in square brackets", "doubts": ["Some of these results are doubtful; see the notes after them."], "r²SCAN+rVV10": {"reaction_energy_with_the_by_product_in_the_gas_eV": -0.09}, "notes_on_the_results": {"doubts": ["Its saddle wasn't followed down to the reactants and the products."]}}]}}, "comparison": {"about": "These are calculated steps on ideal slabs, and no forecast of whether or where a film grows, even where the methods agree. A rule that we built on such steps called 22 of 50 published cases of selective deposition rightly (44%), where always saying “no selectivity” gets 25. What follows comes from the same states as the rates above. The precursor's uptake is how often an empty site gains it for at least a second. Where the bound molecule stays that long, every collision is assumed to count, less any that a calculated saddle before that state turns back. Otherwise it's the collisions times the chance of its likeliest reaction that leaves its central atom there. It has a range where a product can fall back or carry that atom off, or where the whole molecule, if it ignored its neighbours, would fill most sites but leaves within a second, as the further step that uses that state up takes a second or no time. Where r²SCAN+rVV10 has a by-product leave within that second, its calculated exit is the further step, and gives no range. By our own criterion the inhibitor stays where a lone molecule takes the layer's form within 100 s at 100 Pa, and then can't return to the gas within a second. A form that loses an H to a metal, or an acidic one to a bare metallic nitride's N or a metal's adsorbed O (whose hop to the metal is assumed), stays instead unless it's over 0.2 eV uphill in free energy, with that H adsorbed or gone as H₂ at 0.1 Pa, and always where we lack the H's energy. The layer is then taken to be complete, unless heat removes one of its molecules, or takes one over the top of a scission on a metal (other than a β hydrogen's), within a second, which may only thin it, and the precursor then has no rate. Nor has it where a form that wouldn't last crosses such a top, or loses one of two fragments other than H, sooner than it returns to the gas. Otherwise, where no form stays the surface is taken to be clean, though a few molecules may still break there, and where only another form does, whose layer wasn't calculated, the precursor has no rate. A layer is full by our own cut-off on what a further molecule gains, and a missing molecule's site is as it was before the inhibitor came. Further bonds, cross-links and reactions of a molecule's leftover ligands are left out, and only a few sorts of loss were searched. A form that has given off a by-product is assumed not to return, though on a hydroxylated oxide it might, by taking a neighbouring OH's proton.", "the_inhibitor's_fate": {"Cu(111)": {"note": "These leave out a possible way of decomposing, which wasn't searched.", "r²SCAN+rVV10": ["stays", "stays only if its by-product can't return", "doesn't stay"], "rev-vdW-DF2": ["doesn't stay", "doesn't stay", "doesn't stay"], "optB88-vdW": ["doesn't stay", "doesn't stay", "doesn't stay"]}, "SiO₂": {"r²SCAN+rVV10": ["stays", "stays", "stays"], "rev-vdW-DF2": ["stays", "stays", "stays"], "optB88-vdW": ["stays", "stays", "stays"], "HSE06-D3(BJ)": ["stays", "stays", "stays"], "ωB97M-V": ["stays", "stays", "stays"]}}, "at_250_C": {"the inhibitor": "By r²SCAN+rVV10, on Cu(111) the inhibitor stays only if its by-product can't return, and on SiO₂ it stays. On Cu(111) the layer's form lasts only if the H that it loses is carried off. On Cu(111) heat breaks up a better-held molecule of the layer in very roughly 10^1 s (C₈H₂₀NSi* → CH₂* + C₇H₁₈NSi*, +0.9 eV), though its fragments may rejoin. What that leaves can differ from the calculated gap. On Cu(111) the full layer's free energy is about 0.2 eV a cell above that of the clean face, with its by-product at 0.1 Pa, so it may not fill. On Cu(111) the layer may decompose far sooner than calculated, by a scission that wasn't searched. On SiO₂ one more molecule would still lower the free energy, by about 0.7 eV, so a real layer may be denser, and may block better. By rev-vdW-DF2 and optB88-vdW, on Cu(111) it doesn't stay."}}, "run_times": {"about": "Measured hours of all the calculations that this pair draws on, most of which other records share. A card is a GPU.", "programs": ["dft", "dft", "PET-MAD-S 1.6.0", "dft-python", "simple-dftd3 1.7"], "r²SCAN+rVV10": {"core_hours": 2449.53}, "rev-vdW-DF2": {"core_hours": 275.05}, "optB88-vdW": {"core_hours": 217.98}, "HSE06-D3(BJ)": {"core_hours": 71.09, "card_hours": 0.04}, "ωB97M-V": {"core_hours": 267.34, "card_hours": 0.08}, "searches, and other runs": {"core_hours": 598.92, "card_hours": 0.21}}}